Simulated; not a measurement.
{"formula": "V2Ni6Rh", "space_group": "C2/m", "property": "Bader charges", "method": {"name": "r²SCAN, with Bader's analysis of the density", "program": "our DFT code", "known_error": "In our tests on over 100 crystals, our DFT code's and VASP's mean charges of an element differed by 0.01 e in the median, and by about 0.3 e at most, in perchlorates, where our DFT code's match a calculation with all the electrons."}, "notes": ["Sites are numbered by element in the order of the structure's list, and are given only where an element's atoms differ by 0.05 e or more.", "A Bader charge is not an oxidation state: in a salt it's usually smaller, and in an alloy it also counts how the atoms share the space.", "Our own script averages the atoms' charges, and gives any maximum of the density on a bond between two like atoms of a non-metal or metalloid to those atoms.", "Electrons between the atoms, as in an electride, count as an atom's unless the density has a maximum there."], "structure": {"cell": {"a": 8.088, "b": 3.51, "c": 7.574, "beta": 109.89}, "sites": [["V", "4i", 0.3266, 0, 0.7685], ["Ni", "4i", 0.0002, 0, 0.3368], ["Ni", "4i", 0.3324, 0, 0.1145], ["Ni", "4i", 0.334, 0, 0.4466], ["Rh", "2a", 0, 0, 0]], "relaxed_in": "r²SCAN", "starting_structure": "a calculated one from the Alexandria database"}, "values": {"mean_charges_e": {"V": 1.17, "Ni": -0.28, "Rh": -0.69}, "charges_of_unlike_sites_e": {"Ni1": -0.25, "Ni2": -0.27, "Ni3": -0.3}, "mean_basin_volumes_Å3": {"V": 9.1, "Ni": 11.3, "Rh": 15.1}}, "ground_state": {"method": "r²SCAN", "program": "our DFT code", "energy_above_hull_meV_per_atom": 34, "magnetic_order": "none"}, "run_times": {"this_property": ["Our DFT code, r²SCAN single point with Bader charges (9 atoms, 980 k-points): 27 s on 16 vCPUs (AMD EPYC)."]}}